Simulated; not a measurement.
{"material": "amorphous Hf₀.₈Al₀.₂O₁.₃₈N₀.₃₅ on 4H-SiC", "family": "amorphous insulators on GaN and silicon carbide", "design": {"channel": "4H-SiC", "host": "Hf", "guest": "Al", "share": 0.2, "nitrogen": 0.2}, "what": "one periodic stack of amorphous Hf₀.₈Al₀.₂O₁.₃₈N₀.₃₅ and 4H-SiC(0001), with two interfaces", "formula": "Al7Hf29C120H24N15O58Si120", "method": "Quenched from the melt with the learned potential PET-MAD, and partly relaxed in r²SCAN with the channel's inner planes held. The barriers use this stack's line-up, HSE06 edges for the channel, and dielectric-dependent PBE0 edges for the vibrating glass. The channel is two mirrored halves, whose backs are capped with hydrogen and face each other across a gap.", "check_against_measurements": {"summary": "Barriers for holes were compared with 18 photoemission values from three groups, mostly of simple oxides on GaN. A change of insulator within one group's values was 0.63 eV off, against 1.03 eV for predicting no change, but among the metal oxides alone it was hardly better than predicting no change. Barriers for electrons failed the same check (1.6 eV off, no better than no change), and oxynitrides, the interface's own dipole and the other properties are unchecked.", "properties": {"barrier for holes": {"bar": "missed, with an error in a change of 0.63 eV, where 0.5 was allowed and predicting no change gives 1.03", "least_change_taken_as_resolved": "0.65 eV"}}, "failed": {"barrier for electrons": "an error in a change of 1.63 eV, against a bar of 0.50 and 1.60 for predicting no change"}}, "known_limit": "Against 12 measured cases on GaN and SiC, ten of this method's conduction edges were within about 0.8 eV, as often high as low. MgO's was about 3 eV too low, and that of an oxide of Al and Ti 1.5 eV too high. So a change in the barrier for electrons between insulators was no better than predicting none.", "caveats": ["By our own rule, a cell is partly crystallised if its cations' strongest Bragg peak is over half a perfect crystal's. Glassy ones have 0.15 to 0.4 of it, and some lie between.", "The hybrid's gaps of these glasses can miss those of real films by about 2 eV either way. Silica's is 9.9 eV against a measured 8.9 (Afanas'ev and Stesmans, 2000), and MgO's barriers on GaN are 2.3 eV for holes and 0.1 for electrons, against a measured 1.2 and 2.8 (Supardan and colleagues, 2019)."], "against_photoemission": "This very pair wasn't compared. In the check's HfO₂ on 4H-SiC, the insulator's conduction edge over the channel's valence edge is 0.23 eV above one group's measured value, and the barrier for holes is 0.57 eV above one group's measured value. Nitrogen moves the valence edge, and this design may miss by another amount.", "quench_ps": 13.8, "partly_crystallised": false, "strongest_bragg_peak_of_the_cations": 0.377, "barriers_ev": {"electrons": 0.312, "holes": 1.423}, "r2scan_gap_at_one_k_point_ev": 2.881, "largest_force_left_ev_angstrom": 0.067, "structure_from_learned_potential": {"lattice_angstrom": [[9.228, 5.328, 0.0], [-9.228, 5.328, 0.0], [0.0, 0.0, 43.458]], "sites_fractional": [["Si", 0.995, 0.5, 0.6306], ["Si", 0.1602, 0.8299, 0.6322], ["Si", 0.0031, 0.0009, 0.6317], ["Si", 0.1652, 0.3342, 0.6311], ["Si", 0.3315, 0.666, 0.6317], ["Si", 0.3357, 0.1657, 0.6313], ["Si", 0.4982, 0.4976, 0.6302], ["Si", 0.6657, 0.8278, 0.6317], ["Si", 0.4997, 0.9976, 0.6274], ["Si", 0.6663, 0.3323, 0.6298], ["Si", 0.827, 0.6667, 0.6304], ["Si", 0.8329, 0.1637, 0.6318], ["C", 0.1642, 0.6661, 0.6172], ["C", 0.3294, 0.9964, 0.6167], ["C", 0.1692, 0.1685, 0.6172], ["C", 0.3315, 0.4999, 0.6167], ["C", 0.4991, 0.83, 0.6161], ["C", 0.4987, 0.3307, 0.6161], ["C", 0.6625, 0.6642, 0.6151], ["C", 0.8337, 0.9975, 0.6176], ["C", 0.6677, 0.1656, 0.6157], ["C", 0.8312, 0.5002, 0.6161], ["C", 0.9982, 0.8327, 0.6165], ["C", 0.9975, 0.3331, 0.6169], ["Si", 0.1661, 0.6667, 0.5731], ["Si", 0.3318, 0.9991, 0.5727], ["Si", 0.1674, 0.1672, 0.5731], ["Si", 0.333, 0.5002, 0.573], ["Si", 0.4999, 0.8322, 0.5726], ["Si", 0.4995, 0.3328, 0.5726], ["Si", 0.6659, 0.6665, 0.5724], ["Si", 0.8333, 0.9992, 0.5734], ["Si", 0.6674, 0.1667, 0.5724], ["Si", 0.833, 0.5, 0.5726], ["Si", 0.9998, 0.8334, 0.573], ["Si", 0.9994, 0.3334, 0.573], ["C", 0.1667, 0.5, 0.5583], ["C", 0.3333, 0.8333, 0.5583], ["C", 0.1667, 1.0, 0.5583], ["C", 0.3333, 0.3333, 0.5583], ["C", 0.5, 0.6667, 0.5583], ["C", 0.5, 0.1667, 0.5583], ["C", 0.6667, 0.5, 0.5583], ["C", 0.8333, 0.8333, 0.5583], ["C", 0.6667, 1.0, 0.5583], ["C", 0.8333, 0.3333, 0.5583], ["C", 0.0, 0.6667, 0.5583], ["C", 0.0, 0.1667, 0.5583], ["Si", 0.1667, 0.5, 0.5147], ["Si", 0.3333, 0.8333, 0.5147], ["Si", 0.1667, 1.0, 0.5147], ["Si", 0.3333, 0.3333, 0.5147], ["Si", 0.5, 0.6667, 0.5147], ["Si", 0.5, 0.1667, 0.5147], ["Si", 0.6667, 0.5, 0.5147], ["Si", 0.8333, 0.8333, 0.5147], ["Si", 0.6667, 1.0, 0.5147], ["Si", 0.8333, 0.3333, 0.5147], ["Si", 0.0, 0.6667, 0.5147], ["Si", 0.0, 0.1667, 0.5147], ["C", 0.1667, 0.6667, 0.5002], ["C", 0.3333, 0.0, 0.5002], ["C", 0.1667, 0.1667, 0.5002], ["C", 0.3333, 0.5, 0.5002], ["C", 0.5, 0.8333, 0.5002], ["C", 0.5, 0.3333, 0.5002], ["C", 0.6667, 0.6667, 0.5002], ["C", 0.8333, 0.0, 0.5002], ["C", 0.6667, 0.1667, 0.5002], ["C", 0.8333, 0.5, 0.5002], ["C", 0.0, 0.8333, 0.5002], ["C", 0.0, 0.3333, 0.5002], ["Si", 0.1667, 0.6667, 0.4568], ["Si", 0.3333, 0.0, 0.4568], ["Si", 0.1667, 0.1667, 0.4568], ["Si", 0.3333, 0.5, 0.4568], ["Si", 0.5, 0.8333, 0.4568], ["Si", 0.5, 0.3333, 0.4568], ["Si", 0.6667, 0.6667, 0.4568], ["Si", 0.8333, 0.0, 0.4568], ["Si", 0.6667, 0.1667, 0.4568], ["Si", 0.8333, 0.5, 0.4568], ["Si", 0.0, 0.8333, 0.4568], ["Si", 0.0, 0.3333, 0.4568], ["C", 1.0, 0.5, 0.4424], ["C", 0.1667, 0.8333, 0.4424], ["C", 0.0, 0.0, 0.4424], ["C", 0.1667, 0.3333, 0.4424], ["C", 0.3333, 0.6667, 0.4424], ["C", 0.3333, 0.1667, 0.4424], ["C", 0.5, 0.5, 0.4424], ["C", 0.6667, 0.8333, 0.4424], ["C", 0.5, 1.0, 0.4424], ["C", 0.6667, 0.3333, 0.4424], ["C", 0.8333, 0.6667, 0.4424], ["C", 0.8333, 0.1667, 0.4424], ["Si", 1.0, 0.5, 0.3988], ["Si", 0.1667, 0.8333, 0.3988], ["Si", 0.0, 0.0, 0.3988], ["Si", 0.1667, 0.3333, 0.3988], ["Si", 0.3333, 0.6667, 0.3988], ["Si", 0.3333, 0.1667, 0.3988], ["Si", 0.5, 0.5, 0.3988], ["Si", 0.6667, 0.8333, 0.3988], ["Si", 0.5, 1.0, 0.3988], ["Si", 0.6667, 0.3333, 0.3988], ["Si", 0.8333, 0.6667, 0.3988], ["Si", 0.8333, 0.1667, 0.3988], ["C", 0.1667, 0.6667, 0.3843], ["C", 0.3333, 0.0, 0.3843], ["C", 0.1667, 0.1667, 0.3843], ["C", 0.3333, 0.5, 0.3843], ["C", 0.5, 0.8333, 0.3843], ["C", 0.5, 0.3333, 0.3843], ["C", 0.6667, 0.6667, 0.3843], ["C", 0.8333, 0.0, 0.3843], ["C", 0.6667, 0.1667, 0.3843], ["C", 0.8333, 0.5, 0.3843], ["C", 0.0, 0.8333, 0.3843], ["C", 0.0, 0.3333, 0.3843], ["H", 0.1667, 0.6667, 0.3597], ["H", 0.3333, 0.0, 0.3597], ["H", 0.1667, 0.1667, 0.3597], ["H", 0.3333, 0.5, 0.3597], ["H", 0.5, 0.8333, 0.3597], ["H", 0.5, 0.3333, 0.3597], ["H", 0.6667, 0.6667, 0.3597], ["H", 0.8333, 0.0, 0.3597], ["H", 0.6667, 0.1667, 0.3597], ["H", 0.8333, 0.5, 0.3597], ["H", 0.0, 0.8333, 0.3597], ["H", 0.0, 0.3333, 0.3597], ["Si", 0.0035, 0.5064, 0.9989], ["Si", 0.1668, 0.8388, 0.9985], ["Si", 0.0076, 0.0054, 0.0017], ["Si", 0.1684, 0.3406, 0.0001], ["Si", 0.3361, 0.677, 0.0018], ["Si", 0.3361, 0.1693, 0.9992], ["Si", 0.4971, 0.5002, 0.0017], ["Si", 0.6649, 0.8338, 0.0], ["Si", 0.5028, 0.008, 0.0008], ["Si", 0.6701, 0.3368, 0.0002], ["Si", 0.8285, 0.6706, 0.9986], ["Si", 0.8365, 0.1629, 0.9976], ["C", 0.1673, 0.6722, 0.0145], ["C", 0.3347, 0.0039, 0.0142], ["C", 0.1728, 0.1742, 0.0141], ["C", 0.3332, 0.5064, 0.0151], ["C", 0.5029, 0.8411, 0.0149], ["C", 0.5005, 0.3338, 0.0145], ["C", 0.6641, 0.668, 0.015], ["C", 0.8357, 0.9992, 0.0143], ["C", 0.6719, 0.1696, 0.0139], ["C", 0.8356, 0.5054, 0.0132], ["C", 0.9992, 0.8348, 0.0145], ["C", 0.9986, 0.3353, 0.0132], ["Si", 0.1663, 0.6676, 0.0578], ["Si", 0.3334, 0.0007, 0.0578], ["Si", 0.1683, 0.1682, 0.058], ["Si", 0.333, 0.5011, 0.0583], ["Si", 0.5006, 0.8349, 0.0583], ["Si", 0.4997, 0.3328, 0.058], ["Si", 0.6668, 0.6673, 0.0581], ["Si", 0.8336, 0.9996, 0.0578], ["Si", 0.6681, 0.1671, 0.0576], ["Si", 0.834, 0.5012, 0.0573], ["Si", 0.9994, 0.833, 0.0577], ["Si", 0.9991, 0.3335, 0.0572], ["C", 0.1667, 0.5, 0.0723], ["C", 0.3333, 0.8333, 0.0723], ["C", 0.1667, 1.0, 0.0723], ["C", 0.3333, 0.3333, 0.0723], ["C", 0.5, 0.6667, 0.0723], ["C", 0.5, 0.1667, 0.0723], ["C", 0.6667, 0.5, 0.0723], ["C", 0.8333, 0.8333, 0.0723], ["C", 0.6667, 1.0, 0.0723], ["C", 0.8333, 0.3333, 0.0723], ["C", 0.0, 0.6667, 0.0723], ["C", 0.0, 0.1667, 0.0723], ["Si", 0.1667, 0.5, 0.1159], ["Si", 0.3333, 0.8333, 0.1159], ["Si", 0.1667, 1.0, 0.1159], ["Si", 0.3333, 0.3333, 0.1159], ["Si", 0.5, 0.6667, 0.1159], ["Si", 0.5, 0.1667, 0.1159], ["Si", 0.6667, 0.5, 0.1159], ["Si", 0.8333, 0.8333, 0.1159], ["Si", 0.6667, 1.0, 0.1159], ["Si", 0.8333, 0.3333, 0.1159], ["Si", 0.0, 0.6667, 0.1159], ["Si", 0.0, 0.1667, 0.1159], ["C", 0.1667, 0.6667, 0.1304], ["C", 0.3333, 0.0, 0.1304], ["C", 0.1667, 0.1667, 0.1304], ["C", 0.3333, 0.5, 0.1304], ["C", 0.5, 0.8333, 0.1304], ["C", 0.5, 0.3333, 0.1304], ["C", 0.6667, 0.6667, 0.1304], ["C", 0.8333, 0.0, 0.1304], ["C", 0.6667, 0.1667, 0.1304], ["C", 0.8333, 0.5, 0.1304], ["C", 0.0, 0.8333, 0.1304], ["C", 0.0, 0.3333, 0.1304], ["Si", 0.1667, 0.6667, 0.1738], ["Si", 0.3333, 0.0, 0.1738], ["Si", 0.1667, 0.1667, 0.1738], ["Si", 0.3333, 0.5, 0.1738], ["Si", 0.5, 0.8333, 0.1738], ["Si", 0.5, 0.3333, 0.1738], ["Si", 0.6667, 0.6667, 0.1738], ["Si", 0.8333, 0.0, 0.1738], ["Si", 0.6667, 0.1667, 0.1738], ["Si", 0.8333, 0.5, 0.1738], ["Si", 0.0, 0.8333, 0.1738], ["Si", 0.0, 0.3333, 0.1738], ["C", 1.0, 0.5, 0.1882], ["C", 0.1667, 0.8333, 0.1882], ["C", 0.0, 0.0, 0.1882], ["C", 0.1667, 0.3333, 0.1882], ["C", 0.3333, 0.6667, 0.1882], ["C", 0.3333, 0.1667, 0.1882], ["C", 0.5, 0.5, 0.1882], ["C", 0.6667, 0.8333, 0.1882], ["C", 0.5, 1.0, 0.1882], ["C", 0.6667, 0.3333, 0.1882], ["C", 0.8333, 0.6667, 0.1882], ["C", 0.8333, 0.1667, 0.1882], ["Si", 1.0, 0.5, 0.2318], ["Si", 0.1667, 0.8333, 0.2318], ["Si", 0.0, 0.0, 0.2318], ["Si", 0.1667, 0.3333, 0.2318], ["Si", 0.3333, 0.6667, 0.2318], ["Si", 0.3333, 0.1667, 0.2318], ["Si", 0.5, 0.5, 0.2318], ["Si", 0.6667, 0.8333, 0.2318], ["Si", 0.5, 1.0, 0.2318], ["Si", 0.6667, 0.3333, 0.2318], ["Si", 0.8333, 0.6667, 0.2318], ["Si", 0.8333, 0.1667, 0.2318], ["C", 0.1667, 0.6667, 0.2463], ["C", 0.3333, 0.0, 0.2463], ["C", 0.1667, 0.1667, 0.2463], ["C", 0.3333, 0.5, 0.2463], ["C", 0.5, 0.8333, 0.2463], ["C", 0.5, 0.3333, 0.2463], ["C", 0.6667, 0.6667, 0.2463], ["C", 0.8333, 0.0, 0.2463], ["C", 0.6667, 0.1667, 0.2463], ["C", 0.8333, 0.5, 0.2463], ["C", 0.0, 0.8333, 0.2463], ["C", 0.0, 0.3333, 0.2463], ["H", 0.1667, 0.6667, 0.2709], ["H", 0.3333, 0.0, 0.2709], ["H", 0.1667, 0.1667, 0.2709], ["H", 0.3333, 0.5, 0.2709], ["H", 0.5, 0.8333, 0.2709], ["H", 0.5, 0.3333, 0.2709], ["H", 0.6667, 0.6667, 0.2709], ["H", 0.8333, 0.0, 0.2709], ["H", 0.6667, 0.1667, 0.2709], ["H", 0.8333, 0.5, 0.2709], ["H", 0.0, 0.8333, 0.2709], ["H", 0.0, 0.3333, 0.2709], ["O", 0.7532, 0.5949, 0.842], ["N", 0.5105, 0.8964, 0.9018], ["Hf", 0.5766, 0.4081, 0.7639], ["Hf", 0.4055, 0.5498, 0.7648], ["O", 0.3954, 0.94, 0.8376], ["Hf", 0.896, 0.5733, 0.8127], ["O", 0.1742, 0.3613, 0.9628], ["Hf", 0.7506, 0.7534, 0.8143], ["O", 0.7115, 0.0943, 0.8461], ["O", 0.2233, 0.4578, 0.7945], ["O", 0.5346, 0.7319, 0.7299], ["Hf", 0.5092, 0.8389, 0.6926], ["O", 0.0525, 0.1219, 0.7922], ["O", 0.8358, 0.1625, 0.6691], ["O", 0.035, 0.8253, 0.7281], ["N", 0.0064, 0.8856, 0.9111], ["O", 0.159, 0.3452, 0.6689], ["N", 0.648, 0.0468, 0.723], ["O", 0.5043, 0.0149, 0.961], ["Hf", 0.8631, 0.1108, 0.8132], ["O", 0.6141, 0.2893, 0.7315], ["N", 0.6557, 0.0783, 0.7884], ["O", 0.3832, 0.3566, 0.7847], ["O", 0.9947, 0.511, 0.6698], ["O", 0.1842, 0.1996, 0.9016], ["Al", 0.8427, 0.1198, 0.707], ["O", 0.8777, 0.0899, 0.8987], ["Hf", 0.6122, 0.9034, 0.7625], ["Hf", 0.6901, 0.9332, 0.8755], ["Hf", 0.3608, 0.2247, 0.8797], ["O", 0.8815, 0.9285, 0.8457], ["O", 0.2232, 0.108, 0.8436], ["N", 0.8129, 0.6642, 0.6691], ["Al", 0.0737, 0.7393, 0.7619], ["O", 0.9013, 0.0115, 0.7251], ["O", 0.4872, 0.4705, 0.7312], ["O", 0.2821, 0.0111, 0.8965], ["Hf", 0.7422, 0.2353, 0.7561], ["Hf", 0.3211, 0.8494, 0.882], ["O", 0.0822, 0.4036, 0.8985], ["O", 0.1894, 0.0863, 0.7439], ["O", 0.341, 0.1549, 0.9594], ["Hf", 0.052, 0.5519, 0.8719], ["O", 0.5928, 0.754, 0.8463], ["Hf", 0.1682, 0.0024, 0.6981], ["Al", 0.1693, 0.0059, 0.9376], ["O", 0.1433, 0.8282, 0.671], ["N", 0.3251, 0.6697, 0.6722], ["Hf", 0.6222, 0.6299, 0.9348], ["Hf", 0.1964, 0.5194, 0.9363], ["Hf", 0.9895, 0.7027, 0.9341], ["Hf", 0.2697, 0.7443, 0.8132], ["Hf", 0.9756, 0.9576, 0.7609], ["O", 0.2442, 0.8807, 0.7771], ["Hf", 0.0733, 0.4477, 0.7638], ["Hf", 0.1612, 0.5006, 0.6931], ["Hf", 0.2203, 0.2764, 0.8163], ["O", 0.0688, 0.5995, 0.7315], ["Hf", 0.5348, 0.1598, 0.6951], ["N", 0.9283, 0.7606, 0.7878], ["Al", 0.0488, 0.2324, 0.8856], ["O", 0.9233, 0.2957, 0.7283], ["O", 0.8833, 0.5362, 0.9011], ["N", 0.088, 0.751, 0.851], ["O", 0.5034, 0.9964, 0.6658], ["O", 0.3936, 0.5898, 0.9146], ["O", 0.4279, 0.7467, 0.7848], ["N", 0.6494, 0.8285, 0.9598], ["N", 0.81, 0.6708, 0.9588], ["O", 0.7545, 0.4114, 0.7841], ["O", 0.5763, 0.5145, 0.8932], ["Al", 0.5162, 0.1855, 0.9436], ["O", 0.6582, 0.3231, 0.9631], ["O", 0.6608, 0.3203, 0.6672], ["O", 0.0344, 0.0259, 0.9636], ["O", 0.0389, 0.24, 0.8446], ["O", 0.5394, 0.2542, 0.9061], ["O", 0.9172, 0.2876, 0.7879], ["O", 0.3469, 0.1503, 0.6704], ["O", 0.8697, 0.4287, 0.8475], ["O", 0.5454, 0.2786, 0.8477], ["O", 0.7204, 0.8074, 0.9054], ["O", 0.7656, 0.577, 0.7271], ["O", 0.6044, 0.6028, 0.785], ["Hf", 0.428, 0.5909, 0.8698], ["Hf", 0.7011, 0.438, 0.876], ["N", 0.6529, 0.8111, 0.6714], ["O", 0.2363, 0.4813, 0.7343], ["O", 0.0267, 0.5283, 0.9609], ["O", 0.8411, 0.1324, 0.9609], ["Hf", 0.9356, 0.6399, 0.6994], ["Al", 0.5013, 0.8557, 0.9437], ["Al", 0.3249, 0.0499, 0.7585], ["O", 0.4987, 0.4903, 0.6676], ["O", 0.1708, 0.6851, 0.9099], ["O", 0.486, 0.4911, 0.9645], ["N", 0.1592, 0.8512, 0.96], ["N", 0.2762, 0.6465, 0.8545], ["Hf", 0.6347, 0.6232, 0.6979], ["O", 0.3465, 0.39, 0.8539], ["O", 0.0329, 0.0156, 0.669], ["O", 0.4675, 0.1741, 0.7824], ["Hf", 0.8568, 0.969, 0.9369], ["Hf", 0.5504, 0.1254, 0.8218], ["Hf", 0.0562, 0.9181, 0.8651], ["N", 0.0805, 0.6074, 0.791], ["N", 0.7824, 0.9202, 0.7851], ["O", 0.346, 0.7011, 0.9633], ["O", 0.358, 0.014, 0.7202]]}, "structure_after_r2scan": {"lattice_angstrom": [[9.228, 5.328, 0.0], [-9.228, 5.328, 0.0], [0.0, 0.0, 43.458]], "sites_fractional": [["Si", 0.995, 0.4988, 0.6301], ["Si", 0.1607, 0.8295, 0.6316], ["Si", 0.0027, 0.0006, 0.6321], ["Si", 0.1653, 0.3335, 0.6307], ["Si", 0.3309, 0.6649, 0.6314], ["Si", 0.336, 0.1653, 0.631], ["Si", 0.4984, 0.4971, 0.6299], ["Si", 0.6658, 0.8278, 0.6311], ["Si", 0.4997, 0.9974, 0.6273], ["Si", 0.6663, 0.3316, 0.6297], ["Si", 0.8277, 0.6664, 0.6301], ["Si", 0.8333, 0.1631, 0.6314], ["C", 0.164, 0.6653, 0.6169], ["C", 0.3299, 0.9962, 0.6164], ["C", 0.1689, 0.1676, 0.6173], ["C", 0.3319, 0.4992, 0.6164], ["C", 0.4989, 0.8301, 0.6158], ["C", 0.499, 0.3306, 0.616], ["C", 0.6629, 0.6636, 0.6149], ["C", 0.8342, 0.9973, 0.6173], ["C", 0.6678, 0.1652, 0.6156], ["C", 0.8313, 0.4995, 0.616], ["C", 0.9984, 0.8331, 0.6164], ["C", 0.9976, 0.3324, 0.6166], ["Si", 0.1662, 0.6666, 0.573], ["Si", 0.3319, 0.999, 0.5727], ["Si", 0.1673, 0.167, 0.5732], ["Si", 0.3331, 0.5001, 0.5729], ["Si", 0.4997, 0.8319, 0.5725], ["Si", 0.4995, 0.3327, 0.5726], ["Si", 0.666, 0.6664, 0.5723], ["Si", 0.8336, 0.9991, 0.5733], ["Si", 0.6675, 0.1667, 0.5724], ["Si", 0.833, 0.4999, 0.5726], ["Si", 0.9996, 0.8334, 0.573], ["Si", 0.9993, 0.3332, 0.5729], ["C", 0.1667, 0.5, 0.5583], ["C", 0.3333, 0.8333, 0.5583], ["C", 0.1667, 1.0, 0.5583], ["C", 0.3333, 0.3333, 0.5583], ["C", 0.5, 0.6667, 0.5583], ["C", 0.5, 0.1667, 0.5583], ["C", 0.6667, 0.5, 0.5583], ["C", 0.8333, 0.8333, 0.5583], ["C", 0.6667, 1.0, 0.5583], ["C", 0.8333, 0.3333, 0.5583], ["C", 0.0, 0.6667, 0.5583], ["C", 0.0, 0.1667, 0.5583], ["Si", 0.1667, 0.5, 0.5147], ["Si", 0.3333, 0.8333, 0.5147], ["Si", 0.1667, 1.0, 0.5147], ["Si", 0.3333, 0.3333, 0.5147], ["Si", 0.5, 0.6667, 0.5147], ["Si", 0.5, 0.1667, 0.5147], ["Si", 0.6667, 0.5, 0.5147], ["Si", 0.8333, 0.8333, 0.5147], ["Si", 0.6667, 1.0, 0.5147], ["Si", 0.8333, 0.3333, 0.5147], ["Si", 0.0, 0.6667, 0.5147], ["Si", 0.0, 0.1667, 0.5147], ["C", 0.1667, 0.6667, 0.5002], ["C", 0.3333, 0.0, 0.5002], ["C", 0.1667, 0.1667, 0.5002], ["C", 0.3333, 0.5, 0.5002], ["C", 0.5, 0.8333, 0.5002], ["C", 0.5, 0.3333, 0.5002], ["C", 0.6667, 0.6667, 0.5002], ["C", 0.8333, 0.0, 0.5002], ["C", 0.6667, 0.1667, 0.5002], ["C", 0.8333, 0.5, 0.5002], ["C", 0.0, 0.8333, 0.5002], ["C", 0.0, 0.3333, 0.5002], ["Si", 0.1667, 0.6667, 0.4568], ["Si", 0.3333, 0.0, 0.4568], ["Si", 0.1667, 0.1667, 0.4568], ["Si", 0.3333, 0.5, 0.4568], ["Si", 0.5, 0.8333, 0.4568], ["Si", 0.5, 0.3333, 0.4568], ["Si", 0.6667, 0.6667, 0.4568], ["Si", 0.8333, 0.0, 0.4568], ["Si", 0.6667, 0.1667, 0.4568], ["Si", 0.8333, 0.5, 0.4568], ["Si", 0.0, 0.8333, 0.4568], ["Si", 0.0, 0.3333, 0.4568], ["C", 1.0, 0.5, 0.4424], ["C", 0.1667, 0.8333, 0.4424], ["C", 0.0, 0.0, 0.4424], ["C", 0.1667, 0.3333, 0.4424], ["C", 0.3333, 0.6667, 0.4424], ["C", 0.3333, 0.1667, 0.4424], ["C", 0.5, 0.5, 0.4424], ["C", 0.6667, 0.8333, 0.4424], ["C", 0.5, 1.0, 0.4424], ["C", 0.6667, 0.3333, 0.4424], ["C", 0.8333, 0.6667, 0.4424], ["C", 0.8333, 0.1667, 0.4424], ["Si", 1.0, 0.5, 0.3988], ["Si", 0.1667, 0.8333, 0.3988], ["Si", 0.0, 0.0, 0.3988], ["Si", 0.1667, 0.3333, 0.3988], ["Si", 0.3333, 0.6667, 0.3988], ["Si", 0.3333, 0.1667, 0.3988], ["Si", 0.5, 0.5, 0.3988], ["Si", 0.6667, 0.8333, 0.3988], ["Si", 0.5, 1.0, 0.3988], ["Si", 0.6667, 0.3333, 0.3988], ["Si", 0.8333, 0.6667, 0.3988], ["Si", 0.8333, 0.1667, 0.3988], ["C", 0.1667, 0.6667, 0.3843], ["C", 0.3333, 0.0, 0.3843], ["C", 0.1667, 0.1667, 0.3843], ["C", 0.3333, 0.5, 0.3843], ["C", 0.5, 0.8333, 0.3843], ["C", 0.5, 0.3333, 0.3843], ["C", 0.6667, 0.6667, 0.3843], ["C", 0.8333, 0.0, 0.3843], ["C", 0.6667, 0.1667, 0.3843], ["C", 0.8333, 0.5, 0.3843], ["C", 0.0, 0.8333, 0.3843], ["C", 0.0, 0.3333, 0.3843], ["H", 0.1667, 0.6667, 0.3597], ["H", 0.3333, 0.0, 0.3597], ["H", 0.1667, 0.1667, 0.3597], ["H", 0.3333, 0.5, 0.3597], ["H", 0.5, 0.8333, 0.3597], ["H", 0.5, 0.3333, 0.3597], ["H", 0.6667, 0.6667, 0.3597], ["H", 0.8333, 0.0, 0.3597], ["H", 0.6667, 0.1667, 0.3597], ["H", 0.8333, 0.5, 0.3597], ["H", 0.0, 0.8333, 0.3597], ["H", 0.0, 0.3333, 0.3597], ["Si", 0.004, 0.5038, 0.9988], ["Si", 0.1666, 0.8353, 0.999], ["Si", 0.0059, 0.003, 0.0025], ["Si", 0.1686, 0.3383, 0.0001], ["Si", 0.3359, 0.674, 0.0016], ["Si", 0.3352, 0.1665, 0.9996], ["Si", 0.4977, 0.4982, 0.0015], ["Si", 0.6642, 0.8312, 0.9999], ["Si", 0.5022, 0.0049, 0.0007], ["Si", 0.6691, 0.3341, 1.0], ["Si", 0.8295, 0.6679, 0.9985], ["Si", 0.8358, 0.1617, 0.9979], ["C", 0.1676, 0.6692, 0.0146], ["C", 0.3347, 0.0016, 0.0144], ["C", 0.172, 0.172, 0.0142], ["C", 0.3338, 0.5043, 0.015], ["C", 0.5023, 0.8387, 0.0148], ["C", 0.5002, 0.3319, 0.0145], ["C", 0.6647, 0.6661, 0.0148], ["C", 0.8348, 0.9975, 0.0144], ["C", 0.6711, 0.1675, 0.0138], ["C", 0.8356, 0.5025, 0.0129], ["C", 0.9993, 0.8331, 0.0147], ["C", 0.9988, 0.3332, 0.0132], ["Si", 0.1664, 0.667, 0.0578], ["Si", 0.3335, 0.0002, 0.0579], ["Si", 0.1683, 0.168, 0.058], ["Si", 0.3331, 0.5009, 0.0582], ["Si", 0.5005, 0.8345, 0.0583], ["Si", 0.4996, 0.3324, 0.0579], ["Si", 0.6669, 0.6669, 0.0579], ["Si", 0.8332, 0.999, 0.0579], ["Si", 0.6679, 0.1667, 0.0576], ["Si", 0.834, 0.5006, 0.0572], ["Si", 0.9992, 0.8324, 0.0578], ["Si", 0.9991, 0.3332, 0.0572], ["C", 0.1667, 0.5, 0.0723], ["C", 0.3333, 0.8333, 0.0723], ["C", 0.1667, 1.0, 0.0723], ["C", 0.3333, 0.3333, 0.0723], ["C", 0.5, 0.6667, 0.0723], ["C", 0.5, 0.1667, 0.0723], ["C", 0.6667, 0.5, 0.0723], ["C", 0.8333, 0.8333, 0.0723], ["C", 0.6667, 1.0, 0.0723], ["C", 0.8333, 0.3333, 0.0723], ["C", 0.0, 0.6667, 0.0723], ["C", 0.0, 0.1667, 0.0723], ["Si", 0.1667, 0.5, 0.1159], ["Si", 0.3333, 0.8333, 0.1159], ["Si", 0.1667, 1.0, 0.1159], ["Si", 0.3333, 0.3333, 0.1159], ["Si", 0.5, 0.6667, 0.1159], ["Si", 0.5, 0.1667, 0.1159], ["Si", 0.6667, 0.5, 0.1159], ["Si", 0.8333, 0.8333, 0.1159], ["Si", 0.6667, 1.0, 0.1159], ["Si", 0.8333, 0.3333, 0.1159], ["Si", 0.0, 0.6667, 0.1159], ["Si", 0.0, 0.1667, 0.1159], ["C", 0.1667, 0.6667, 0.1304], ["C", 0.3333, 0.0, 0.1304], ["C", 0.1667, 0.1667, 0.1304], ["C", 0.3333, 0.5, 0.1304], ["C", 0.5, 0.8333, 0.1304], ["C", 0.5, 0.3333, 0.1304], ["C", 0.6667, 0.6667, 0.1304], ["C", 0.8333, 0.0, 0.1304], ["C", 0.6667, 0.1667, 0.1304], ["C", 0.8333, 0.5, 0.1304], ["C", 0.0, 0.8333, 0.1304], ["C", 0.0, 0.3333, 0.1304], ["Si", 0.1667, 0.6667, 0.1738], ["Si", 0.3333, 0.0, 0.1738], ["Si", 0.1667, 0.1667, 0.1738], ["Si", 0.3333, 0.5, 0.1738], ["Si", 0.5, 0.8333, 0.1738], ["Si", 0.5, 0.3333, 0.1738], ["Si", 0.6667, 0.6667, 0.1738], ["Si", 0.8333, 0.0, 0.1738], ["Si", 0.6667, 0.1667, 0.1738], ["Si", 0.8333, 0.5, 0.1738], ["Si", 0.0, 0.8333, 0.1738], ["Si", 0.0, 0.3333, 0.1738], ["C", 1.0, 0.5, 0.1882], ["C", 0.1667, 0.8333, 0.1882], ["C", 0.0, 0.0, 0.1882], ["C", 0.1667, 0.3333, 0.1882], ["C", 0.3333, 0.6667, 0.1882], ["C", 0.3333, 0.1667, 0.1882], ["C", 0.5, 0.5, 0.1882], ["C", 0.6667, 0.8333, 0.1882], ["C", 0.5, 1.0, 0.1882], ["C", 0.6667, 0.3333, 0.1882], ["C", 0.8333, 0.6667, 0.1882], ["C", 0.8333, 0.1667, 0.1882], ["Si", 1.0, 0.5, 0.2318], ["Si", 0.1667, 0.8333, 0.2318], ["Si", 0.0, 0.0, 0.2318], ["Si", 0.1667, 0.3333, 0.2318], ["Si", 0.3333, 0.6667, 0.2318], ["Si", 0.3333, 0.1667, 0.2318], ["Si", 0.5, 0.5, 0.2318], ["Si", 0.6667, 0.8333, 0.2318], ["Si", 0.5, 1.0, 0.2318], ["Si", 0.6667, 0.3333, 0.2318], ["Si", 0.8333, 0.6667, 0.2318], ["Si", 0.8333, 0.1667, 0.2318], ["C", 0.1667, 0.6667, 0.2463], ["C", 0.3333, 0.0, 0.2463], ["C", 0.1667, 0.1667, 0.2463], ["C", 0.3333, 0.5, 0.2463], ["C", 0.5, 0.8333, 0.2463], ["C", 0.5, 0.3333, 0.2463], ["C", 0.6667, 0.6667, 0.2463], ["C", 0.8333, 0.0, 0.2463], ["C", 0.6667, 0.1667, 0.2463], ["C", 0.8333, 0.5, 0.2463], ["C", 0.0, 0.8333, 0.2463], ["C", 0.0, 0.3333, 0.2463], ["H", 0.1667, 0.6667, 0.2709], ["H", 0.3333, 0.0, 0.2709], ["H", 0.1667, 0.1667, 0.2709], ["H", 0.3333, 0.5, 0.2709], ["H", 0.5, 0.8333, 0.2709], ["H", 0.5, 0.3333, 0.2709], ["H", 0.6667, 0.6667, 0.2709], ["H", 0.8333, 0.0, 0.2709], ["H", 0.6667, 0.1667, 0.2709], ["H", 0.8333, 0.5, 0.2709], ["H", 0.0, 0.8333, 0.2709], ["H", 0.0, 0.3333, 0.2709], ["O", 0.7508, 0.5832, 0.8411], ["N", 0.5122, 0.8874, 0.9008], ["Hf", 0.5802, 0.4049, 0.764], ["Hf", 0.4157, 0.5533, 0.763], ["O", 0.3989, 0.9199, 0.8343], ["Hf", 0.9086, 0.5765, 0.8132], ["O", 0.1758, 0.3574, 0.9628], ["Hf", 0.7532, 0.7481, 0.8151], ["O", 0.7116, 0.0855, 0.8453], ["O", 0.2404, 0.4784, 0.7948], ["O", 0.5413, 0.73, 0.7281], ["Hf", 0.5081, 0.8361, 0.6917], ["O", 0.0583, 0.1282, 0.7903], ["O", 0.8373, 0.1595, 0.6686], ["O", 0.0367, 0.8218, 0.7277], ["N", 0.0156, 0.8824, 0.911], ["O", 0.1589, 0.3449, 0.6684], ["N", 0.648, 0.0501, 0.7212], ["O", 0.503, 0.0101, 0.9608], ["Hf", 0.8688, 0.1114, 0.8131], ["O", 0.6183, 0.2896, 0.7314], ["N", 0.6668, 0.0771, 0.7865], ["O", 0.3842, 0.3561, 0.7836], ["O", 0.9955, 0.5085, 0.6692], ["O", 0.1845, 0.186, 0.8997], ["Al", 0.8395, 0.1142, 0.7063], ["O", 0.8788, 0.0881, 0.8985], ["Hf", 0.6385, 0.9081, 0.7593], ["Hf", 0.695, 0.9273, 0.8748], ["Hf", 0.3616, 0.2115, 0.8774], ["O", 0.8854, 0.9241, 0.847], ["O", 0.2253, 0.1054, 0.8396], ["N", 0.8153, 0.6645, 0.6688], ["Al", 0.0776, 0.7353, 0.7609], ["O", 0.8631, 0.9869, 0.729], ["O", 0.4946, 0.469, 0.7305], ["O", 0.2808, 0.9958, 0.8874], ["Hf", 0.7496, 0.2388, 0.7557], ["Hf", 0.3249, 0.8343, 0.8791], ["O", 0.088, 0.3956, 0.8987], ["O", 0.1872, 0.0798, 0.7434], ["O", 0.3362, 0.1479, 0.9595], ["Hf", 0.0516, 0.5388, 0.8719], ["O", 0.5948, 0.7453, 0.8466], ["Hf", 0.1729, 0.0006, 0.6972], ["Al", 0.1599, 0.9987, 0.9407], ["O", 0.1446, 0.8273, 0.6704], ["N", 0.3235, 0.6668, 0.6717], ["Hf", 0.628, 0.6261, 0.9347], ["Hf", 0.1989, 0.515, 0.9362], ["Hf", 0.993, 0.6961, 0.9334], ["Hf", 0.2828, 0.723, 0.8099], ["Hf", 0.976, 0.9518, 0.7617], ["O", 0.2507, 0.8719, 0.7752], ["Hf", 0.0805, 0.4443, 0.7633], ["Hf", 0.1606, 0.498, 0.6929], ["Hf", 0.2253, 0.2746, 0.8155], ["O", 0.0694, 0.5925, 0.7305], ["Hf", 0.5392, 0.1589, 0.6952], ["N", 0.9345, 0.7604, 0.788], ["Al", 0.0516, 0.2248, 0.885], ["O", 0.9298, 0.2885, 0.7277], ["O", 0.8831, 0.5242, 0.9011], ["N", 0.0778, 0.7327, 0.8506], ["O", 0.5028, 0.9943, 0.6655], ["O", 0.3961, 0.5815, 0.9148], ["O", 0.4487, 0.7534, 0.7818], ["N", 0.65, 0.8262, 0.9597], ["N", 0.8151, 0.6685, 0.9586], ["O", 0.7592, 0.4102, 0.7838], ["O", 0.5875, 0.514, 0.8932], ["Al", 0.5128, 0.1793, 0.9438], ["O", 0.6544, 0.3181, 0.963], ["O", 0.6616, 0.3199, 0.6671], ["O", 0.0292, 0.0215, 0.9642], ["O", 0.0458, 0.2412, 0.8443], ["O", 0.5306, 0.2407, 0.906], ["O", 0.9248, 0.2895, 0.7879], ["O", 0.3465, 0.1494, 0.6697], ["O", 0.8711, 0.4204, 0.8469], ["O", 0.5488, 0.2631, 0.8474], ["O", 0.7256, 0.8064, 0.9059], ["O", 0.7705, 0.5776, 0.7265], ["O", 0.6115, 0.6025, 0.7843], ["Hf", 0.432, 0.5819, 0.8703], ["Hf", 0.704, 0.4303, 0.8746], ["N", 0.6521, 0.8103, 0.6705], ["O", 0.243, 0.4809, 0.7335], ["O", 0.0285, 0.5245, 0.9608], ["O", 0.8387, 0.1311, 0.961], ["Hf", 0.9375, 0.6377, 0.6988], ["Al", 0.5007, 0.8506, 0.9431], ["Al", 0.325, 0.0429, 0.758], ["O", 0.4988, 0.4909, 0.6673], ["O", 0.1732, 0.6779, 0.9091], ["O", 0.4901, 0.4902, 0.9644], ["N", 0.158, 0.8446, 0.9605], ["N", 0.2783, 0.6351, 0.8539], ["Hf", 0.6377, 0.6228, 0.6972], ["O", 0.3556, 0.3851, 0.8531], ["O", 0.03, 0.0133, 0.6698], ["O", 0.4683, 0.1673, 0.7819], ["Hf", 0.8542, 0.9707, 0.9372], ["Hf", 0.5504, 0.1114, 0.8201], ["Hf", 0.0654, 0.912, 0.8645], ["N", 0.0846, 0.604, 0.7894], ["N", 0.7915, 0.919, 0.7878], ["O", 0.3466, 0.6971, 0.9631], ["O", 0.3602, 0.0146, 0.7193]]}, "definitions": "The barrier for holes is the channel's valence edge less the insulator's, and that for electrons is the insulator's conduction edge less the channel's. By our own rule, the glass's valence edge passes over one filled level for every 20 anions, which in oxides usually puts it 0.2 to 0.7 eV under the highest, and with nitrogen can put it further. Its conduction edge passes over up to as many empty levels that are spread over fewer than ten atoms.", "run_times": ["r²SCAN and HSE06 on the channel's crystal (8 atoms): 8 s on 16 vCPUs (Intel Xeon).", "melt, quench and vibrations of the glass with PET-MAD, 6 runs (109 atoms): 2,021 to 3,197 s each on 4 vCPUs (AMD EPYC).", "r²SCAN relaxation of the glass in the DFT code, 6 runs (109 atoms): 165 to 440 s each on 16 vCPUs (AMD EPYC).", "levels of the glass in the DFT code, once with HSE06 and twice with dielectric-dependent PBE0, 6 runs (109 atoms): 573 to 859 s each on 16 vCPUs (AMD EPYC, Intel Xeon).", "melt and quench of the insulator on the channel with PET-MAD, 10 runs (277 atoms): 1,428 to 2,569 s each on 16 vCPUs (AMD EPYC).", "r²SCAN relaxation of the stack in the DFT code, 10 runs (373 atoms): 226 to 657 s each on 16 vCPUs (AMD EPYC, Intel Xeon)."]}